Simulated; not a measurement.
{"formula": "Sr4Ir6O19", "space_group": "I23", "property": "shifts of the vibrations at Γ with pressure", "method": {"name": "harmonic modes at Γ, from force constants by displacements in r²SCAN, in cells with 2% less and more volume, with the shape and atoms relaxed, in the same magnetic order", "program": "The DFT code, with our own scripts for the modes and their slopes", "known_error": "In our only test on a metal, Sb, the slope was nearly twice the measured one, while in 14 insulators without moments, half of 62 measured slopes, all under 10 cm⁻¹ per GPa, were met within 0.4."}, "notes": ["A Grüneisen parameter is −d ln ν/d ln V, and a slope is that times the frequency over the bulk modulus, both at zero pressure and 0 K.", "In our tests, two codes' Grüneisen parameters differed by up to 0.15 for lines above 170 cm⁻¹, and mostly by up to 0.4 for those from 90 to 150, and none under 90 was compared. For a line near 90 cm⁻¹ that pressure softens fast, they were −5.9 and −4.4.", "In our tests on 20 non-magnetic metals in r²SCAN, 1.5 times the k-points along each axis changed the highest line's Grüneisen parameter by 3% or less in 18, and by 10 and 14% in the other two.", "The k-points can move a metal's low modes far: in our tests a denser mesh raised one by half in one metal, and made a large imaginary one real in another.", "The values leave out spin–orbit coupling.", "The remaining notes are on the crystal's structure and ground state.", "Without a U, r²SCAN can turn an insulating oxide or halide with moments into a metal.", "The magnetic orders were compared without spin–orbit coupling, which is strong on Ir, and can change which is lowest.", "r²SCAN can give a metal moments that are too large, or that the real one lacks, and can choose the wrong order."], "caution": "Some of these results are doubtful; see the notes after them.", "structure": {"cell": {"a": 9.273}, "sites": [["Sr", "8c", 0.1488, 0.1488, 0.1488], ["Ir", "12e", 0.1613, 0.5, 0], ["O", "2a", 0, 0, 0], ["O", "12d", 0.3595, 0, 0], ["O", "24f", -0.0039, 0.2918, 0.3397]], "relaxed_in": "r²SCAN", "starting_structure": "a calculated one from the Alexandria database"}, "values": {"highest_mode_slope_cm-1_per_GPa": 5.4, "highest_mode_gruneisen_parameter": 0.85, "least_gruneisen_parameter_of_modes_from_50_cm-1": null, "modes": [{"frequency_cm-1": 69, "symmetry": "T", "allowed_in": "Raman and infrared", "gruneisen_parameter": 0.3, "slope_cm-1_per_GPa": 0.2, "kinetic_energy_and_motion": "Sr 61%, O 21%, Ir 18%"}, {"frequency_cm-1": 88, "symmetry": "T", "allowed_in": "Raman and infrared", "gruneisen_parameter": 1.4, "slope_cm-1_per_GPa": 1.1, "kinetic_energy_and_motion": "Sr 76%"}, {"frequency_cm-1": 107, "symmetry": "T", "allowed_in": "Raman and infrared", "gruneisen_parameter": 0.8, "slope_cm-1_per_GPa": 0.7, "kinetic_energy_and_motion": "Ir 51%, Sr 32%, O 17%"}, {"frequency_cm-1": 113, "symmetry": "E", "allowed_in": "Raman", "gruneisen_parameter": 3.4, "slope_cm-1_per_GPa": 3.5, "kinetic_energy_and_motion": "Sr 99%"}, {"frequency_cm-1": 118, "symmetry": "T", "allowed_in": "Raman and infrared", "gruneisen_parameter": 0.4, "slope_cm-1_per_GPa": 0.4, "kinetic_energy_and_motion": "Sr 45%, Ir 42%"}, {"frequency_cm-1": 138, "symmetry": "T", "allowed_in": "Raman and infrared", "gruneisen_parameter": 2.0, "slope_cm-1_per_GPa": 2.4, "kinetic_energy_and_motion": "Ir 49%, Sr 39%"}, {"frequency_cm-1": 150, "symmetry": "A", "allowed_in": "Raman", "gruneisen_parameter": null, "slope_cm-1_per_GPa": null, "kinetic_energy_and_motion": "Ir 48%, O 33%, Sr 18%"}, {"frequency_cm-1": 160, "symmetry": "T", "allowed_in": "Raman and infrared", "gruneisen_parameter": -0.6, "slope_cm-1_per_GPa": -0.8, "kinetic_energy_and_motion": "Ir 58%, O 29%"}, {"frequency_cm-1": 167, "symmetry": "A", "allowed_in": "Raman", "gruneisen_parameter": 0.0, "slope_cm-1_per_GPa": 0.0, "kinetic_energy_and_motion": "Sr 65%, Ir 26%"}, {"frequency_cm-1": 178, "symmetry": "T", "allowed_in": "Raman and infrared", "gruneisen_parameter": 0.25, "slope_cm-1_per_GPa": 0.4, "kinetic_energy_and_motion": "Ir 73%, O 25%"}, {"frequency_cm-1": 207, "symmetry": "T", "allowed_in": "Raman and infrared", "gruneisen_parameter": 0.42, "slope_cm-1_per_GPa": 0.8, "kinetic_energy_and_motion": "O 57%, Ir 39%"}, {"frequency_cm-1": 208, "symmetry": "E", "allowed_in": "Raman", "gruneisen_parameter": -4.4, "slope_cm-1_per_GPa": -8.1, "kinetic_energy_and_motion": "Ir 84%, O 16%"}, {"frequency_cm-1": 212, "symmetry": "A", "allowed_in": "Raman", "gruneisen_parameter": 0.05, "slope_cm-1_per_GPa": 0.1, "kinetic_energy_and_motion": "O 79%, Sr 16%"}, {"frequency_cm-1": 238, "symmetry": "T", "allowed_in": "Raman and infrared", "gruneisen_parameter": -0.39, "slope_cm-1_per_GPa": -0.8, "kinetic_energy_and_motion": "O 89%"}, {"frequency_cm-1": 311, "symmetry": "T", "allowed_in": "Raman and infrared", "gruneisen_parameter": 0.26, "slope_cm-1_per_GPa": 0.7, "kinetic_energy_and_motion": "O 91%"}, {"frequency_cm-1": 320, "symmetry": "T", "allowed_in": "Raman and infrared", "gruneisen_parameter": -0.12, "slope_cm-1_per_GPa": -0.3, "kinetic_energy_and_motion": "O 81%, Ir 19%"}, {"frequency_cm-1": 323, "symmetry": "E", "allowed_in": "Raman", "gruneisen_parameter": -0.28, "slope_cm-1_per_GPa": -0.8, "kinetic_energy_and_motion": "O 96%"}, {"frequency_cm-1": 350, "symmetry": "T", "allowed_in": "Raman and infrared", "gruneisen_parameter": 1.24, "slope_cm-1_per_GPa": 3.8, "kinetic_energy_and_motion": "O 93%"}, {"frequency_cm-1": 355, "symmetry": "T", "allowed_in": "Raman and infrared", "gruneisen_parameter": 0.82, "slope_cm-1_per_GPa": 2.6, "kinetic_energy_and_motion": "O 95%"}, {"frequency_cm-1": 366, "symmetry": "E", "allowed_in": "Raman", "gruneisen_parameter": -0.19, "slope_cm-1_per_GPa": -0.6, "kinetic_energy_and_motion": "O 95%"}, {"frequency_cm-1": 374, "symmetry": "A", "allowed_in": "Raman", "gruneisen_parameter": null, "slope_cm-1_per_GPa": null, "kinetic_energy_and_motion": "O 84%, Ir 16%"}, {"frequency_cm-1": 384, "symmetry": "T", "allowed_in": "Raman and infrared", "gruneisen_parameter": 0.62, "slope_cm-1_per_GPa": 2.1, "kinetic_energy_and_motion": "O 97%"}, {"frequency_cm-1": 477, "symmetry": "T", "allowed_in": "Raman and infrared", "gruneisen_parameter": 1.03, "slope_cm-1_per_GPa": 4.4, "kinetic_energy_and_motion": "O 83%, Ir 17%"}, {"frequency_cm-1": 482, "symmetry": "T", "allowed_in": "Raman and infrared", "gruneisen_parameter": 0.67, "slope_cm-1_per_GPa": 2.8, "kinetic_energy_and_motion": "O 98%"}, {"frequency_cm-1": 529, "symmetry": "E", "allowed_in": "Raman", "gruneisen_parameter": null, "slope_cm-1_per_GPa": null, "kinetic_energy_and_motion": "O 94%; stretches Ir–O"}, {"frequency_cm-1": 529, "symmetry": "T", "allowed_in": "Raman and infrared", "gruneisen_parameter": 0.77, "slope_cm-1_per_GPa": 3.6, "kinetic_energy_and_motion": "O 94%; stretches Ir–O"}, {"frequency_cm-1": 532, "symmetry": "T", "allowed_in": "Raman and infrared", "gruneisen_parameter": 0.96, "slope_cm-1_per_GPa": 4.5, "kinetic_energy_and_motion": "O 98%; stretches Ir–O"}, {"frequency_cm-1": 564, "symmetry": "T", "allowed_in": "Raman and infrared", "gruneisen_parameter": 0.63, "slope_cm-1_per_GPa": 3.1, "kinetic_energy_and_motion": "O 91%; stretches Ir–O"}, {"frequency_cm-1": 568, "symmetry": "A", "allowed_in": "Raman", "gruneisen_parameter": 0.49, "slope_cm-1_per_GPa": 2.5, "kinetic_energy_and_motion": "O 98%; stretches Ir–O"}, {"frequency_cm-1": 654, "symmetry": "T", "allowed_in": "Raman and infrared", "gruneisen_parameter": null, "slope_cm-1_per_GPa": null, "kinetic_energy_and_motion": "O 96%; stretches Ir–O"}, {"frequency_cm-1": 661, "symmetry": "A", "allowed_in": "Raman", "gruneisen_parameter": 1.25, "slope_cm-1_per_GPa": 7.3, "kinetic_energy_and_motion": "O 97%; stretches Ir–O"}, {"frequency_cm-1": 690, "symmetry": "T", "allowed_in": "Raman and infrared", "gruneisen_parameter": 0.99, "slope_cm-1_per_GPa": 6.0, "kinetic_energy_and_motion": "O 96%; stretches Ir–O"}, {"frequency_cm-1": 690, "symmetry": "E", "allowed_in": "Raman", "gruneisen_parameter": 1.08, "slope_cm-1_per_GPa": 6.6, "kinetic_energy_and_motion": "O 99%; stretches Ir–O"}, {"frequency_cm-1": 718, "symmetry": "T", "allowed_in": "Raman and infrared", "gruneisen_parameter": 0.85, "slope_cm-1_per_GPa": 5.4, "kinetic_energy_and_motion": "O 98%; stretches Ir–O"}], "bulk_modulus_GPa": 113}, "ground_state": {"method": "r²SCAN", "program": "dft", "energy_above_hull_meV_per_atom": 0, "magnetic_order": "antiferromagnetic"}, "notes_on_the_results": {"notes": ["The lines at 150, 374, 529 and 654 cm⁻¹ move too unevenly on the two sides to have a single slope. Squeezing and stretching give Grüneisen parameters of −0.93 and −3.84 at 150 cm⁻¹; −0.44 and −0.93 at 374 cm⁻¹; 1.10 and 0.56 at 529 cm⁻¹; 0.22 and 0.85 at 654 cm⁻¹. Any other figure for such a line is the mean of the two sides', and counts as no value.", "If it's really a metal, free electrons largely hide the infrared lines.", "A separate calculation of its harmonic spectrum, by frozen waves, found no imaginary mode at its own wavevectors.", "The remaining notes are on the crystal's structure and ground state.", "Spin–orbit coupling takes the ground state's density of states at the Fermi level from 0.20 to 0.41 per eV per atom.", "By the formula's charges, its Ir has four 5d electrons, and in an octahedron spin–orbit coupling usually leaves such an ion with no moment (J = 0). So the real crystal may well have no moments on Ir, and no order of them. In our tests K₂OsBr₆ and Ba₂YIrO₆ kept their moments even with the coupling, though both are really non-magnetic (Warzanowski et al., doi:10.1103/PhysRevB.108.125120, 2023; and Hammerath et al., arXiv:1707.06027, 2017)."]}, "run_times": {"this_property": ["r²SCAN relaxation in a fixed cell, 3 runs (58 atoms, 108 k-points, spin-polarised): from 60 s (2 steps) to 1.9 min (6 steps) on 16 vCPUs (AMD EPYC), summing to 4.5 min.", "r²SCAN finite-difference Γ-point phonons with their ground state, 3 runs (58 atoms, 108 k-points, spin-polarised): 6.1 to 7.6 h each on 16 vCPUs, summing to 20 h.", "Together these used 322 vCPU-hours."]}}